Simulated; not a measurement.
{"material": "HfSi₂ on 6H-SiC(000-1)", "family": "contacts to silicon carbide", "design": {"semiconductor": "6H-SiC", "face": "(000-1)", "contact": "HfSi2"}, "name": "HfSi₂ on 6H-SiC(000-1)", "semiconductor": "6H-SiC", "semiconductor_face": "(000-1)", "contact": "HfSi2", "contact_structure": "C49", "contact_space_group": "Cmcm", "spin": "none, so any magnetic order is left out", "terminating_element": null, "segregated_element": null, "method": "Periodic cells of alternating semiconductor and contact, each with two interfaces and its own orientation of the contact, which takes the strain. The learned potential PET-MAD chose each cell's endings and arrangement. Our DFT code then relaxed all but the semiconductor's middle in r²SCAN (PAW, 480 eV). A barrier joins r²SCAN's Fermi level to the bulk's HSE06 band edges through the electrostatic potential in that middle, with spin–orbit coupling in the valence edge. It is the named face's, and the interface energy is the mean of that face's and the opposite one's. The interface energy is against the bulk semiconductor and the strained contact, whose strain energy is the learned potential's, at the chemical potentials given, which are in the middle of any range that is left free, and against the pure element for any added atoms. That with no reservoir has each cell at the potentials that favour it least, of those that the two crystals allow. A relaxation has settled once its forces are under 0.12 eV/Å and the next step promises under 0.03 eV, or once they are under 0.35 eV/Å and two steps have gained under 0.03 eV.", "check_against_measurements": {"summary": "This method failed its comparison with measurements on such contacts. Against 8 published barriers of cleanly laid or reacted contacts on bare 6H-SiC, it was 0.39 eV off (root mean square), and 0.18 eV too high on average. Seven more, on oxygen-covered 3C-SiC, were 0.71 eV too low. Over all 15, the difference between two contacts was 0.51 eV off, which is worse than the 0.41 eV of predicting none, and had the right sign in only 12 of 23 pairs that differ by 0.2 eV or more. Most compounds, and interface energies, are unchecked. The calculated gaps are 0.11 to 0.14 eV under the measured ones in Hara's thesis (Kyoto University). So these values are this method's, and aren't known to be a real contact's.", "properties": {}}, "notes": ["with one cell, the barrier is that of the arrangement found, and another search could give a different one", "on this polar face the barrier is rough, as the potential's slope in the semiconductor's middle is followed in a straight line to the face", "every interface is clean and at 0 K; the search lets the outer 3 to 4 Å of each crystal mix, which for a reactive metal can take up most or all of the contact, as that may be only 11 Å thick", "the search is short and can miss the lowest arrangement, and the barriers have no image lowering or band bending", "the k-mesh is shifted to leave out the zone's centre, so states at a band's very edge aren't sampled; a negative barrier means that the Fermi level lies in the band, and its size is rough", "VASP supplied the band edges' small steps from the k-mesh to the true extrema, and the spin–orbit shift", "the search could add or remove outer atoms, so the element that meets the contact needn't be the one that usually ends this face"], "electron_barrier_eV": 1.51, "hole_barrier_eV": 1.4, "hse06_band_gap_eV": 2.91, "interface_energy_J_per_m2": 1.69, "interface_energy_with_no_reservoir_J_per_m2": 2.11, "values_are": "means over the cells", "cells_without_a_result": 0, "barrier_standard_error_eV": 0.27, "barrier_standard_error_is": "from the 0.27 eV by which such a contact's cells usually scatter", "chemical_potentials_against_the_elements_eV": {"Si": -0.36, "C": -0.36, "Hf": -0.98}, "cells": [{"contact_face": "(010)", "contact_strains_percent": [3.3, -0.6], "area_angstrom2": 41.0, "formula": "C45Hf18Si75", "electron_barrier_eV": 1.51, "hole_barrier_eV": 1.4, "interface_energy_J_per_m2": 1.69, "rough_electron_barrier_at_the_opposite_face_eV": 0.75, "k_mesh": [6, 4, 1], "largest_force_eV_per_angstrom": 0.112, "relaxation_settled": true, "thickest_mixed_layer_angstrom": 0.0, "contact_atoms": 48, "contact_atoms_over_3.6_angstrom_from_the_semiconductors": 36, "structure_from_the_learned_potential": {"lattice_angstrom": [[4.615, 2.664, 0.0], [-6.153, 5.329, 0.0], [-0.619, 0.841, 42.261]], "species": ["Hf", "Hf", "Hf", "Si", "Si", "Si", "Si", "Si", "Hf", "Si", "Hf", "Hf", "Si", "Si", "Si", "Si", "Si", "C", "C", "C", "C", "C", "Si", "Si", "Si", "Si", "Si", "C", "C", "C", "C", "C", "Si", "Si", "Si", "Si", "Si", "C", "C", "C", "C", "C", "Si", "Si", "Si", "Si", "Si", "C", "C", "C", "C", "C", "Si", "Si", "Si", "Si", "Si", "C", "C", "C", "C", "C", "Si", "Si", "Si", "Si", "Si", "C", "C", "C", "C", "C", "Si", "Si", "Si", "Si", "Si", "C", "C", "C", "C", "C", "Si", "Si", "Si", "Si", "Si", "C", "C", "C", "C", "C", "Si", "Si", "Si", "Si", "Si", "C", "C", "C", "C", "C", "Hf", "Hf", "Hf", "Si", "Si", "Si", "Si", "Si", "Si", "Hf", "Hf", "Hf", "Si", "Si", "Si", "Si", "Si", "Si", "Hf", "Hf", "Hf", "Si", "Si", "Si", "Si", "Si", "Si", "Hf", "Hf", "Hf", "Si", "Si", "Si", "Si", "Si", "Si"], "cartesian_positions_angstrom": [[-1.861, 4.607, -15.571], [1.726, 3.739, -15.538], [-5.415, 5.529, -15.537], [-0.569, 2.381, -14.79], [-3.064, 6.876, -14.765], [0.377, 5.974, -14.657], [-2.375, 2.832, -13.278], [1.191, 1.836, -13.224], [-3.277, 5.204, -12.7], [-0.989, 6.59, -12.642], [-0.068, 4.042, -12.592], [3.361, 3.278, -12.576], [0.024, 1.775, -10.431], [1.554, 4.461, -10.428], [-1.612, 4.511, -10.37], [-3.063, 7.002, -10.366], [-4.627, 4.437, -10.333], [-0.02, 3.571, -9.864], [3.082, 3.526, -9.859], [-3.08, 3.539, -9.739], [1.518, 0.893, -9.73], [-1.528, 6.227, -9.662], [-0.003, 3.565, -7.911], [3.084, 3.546, -7.909], [-3.079, 3.549, -7.853], [1.531, 0.89, -7.848], [-1.534, 6.222, -7.808], [-1.526, 2.658, -7.285], [1.537, 2.68, -7.283], [0.006, 5.318, -7.24], [-0.009, 0.012, -7.236], [-3.083, 5.326, -7.232], [-3.08, 5.327, -5.339], [-1.531, 2.662, -5.363], [0.004, 5.323, -5.343], [-0.004, 0.006, -5.341], [1.539, 2.673, -5.362], [1.537, 0.895, -4.724], [-3.071, 3.548, -4.725], [-1.536, 6.218, -4.722], [3.074, 3.556, -4.725], [0.001, 3.549, -4.725], [1.538, 0.888, -2.831], [-3.077, 3.553, -2.831], [-1.538, 6.217, -2.831], [3.077, 3.553, -2.831], [0.0, 3.553, -2.831], [0.0, 1.776, -2.204], [-4.615, 4.441, -2.204], [-3.077, 7.105, -2.204], [1.538, 4.441, -2.204], [-1.538, 4.441, -2.204], [0.0, 1.776, -0.317], [-4.615, 4.441, -0.317], [-3.077, 7.105, -0.317], [1.538, 4.441, -0.317], [-1.538, 4.441, -0.317], [-3.077, 5.329, 0.307], [-1.538, 2.664, 0.307], [0.0, 5.329, 0.307], [0.0, 0.0, 0.307], [1.538, 2.664, 0.307], [-3.077, 5.329, 2.2], [-1.538, 2.664, 2.2], [0.0, 5.329, 2.2], [0.0, 0.0, 2.2], [1.538, 2.664, 2.2], [0.0, 1.776, 2.831], [-4.615, 4.441, 2.831], [-3.077, 7.105, 2.831], [1.538, 4.441, 2.831], [-1.538, 4.441, 2.831], [-0.002, 1.776, 4.721], [-4.614, 4.439, 4.72], [-3.076, 7.106, 4.722], [1.538, 4.436, 4.72], [-1.536, 4.437, 4.722], [1.535, 0.889, 5.342], [-3.075, 3.545, 5.342], [-1.538, 6.215, 5.346], [3.075, 3.554, 5.353], [0.002, 3.549, 5.355], [-3.072, 3.534, 7.228], [1.526, 0.892, 7.228], [-1.541, 6.211, 7.234], [3.076, 3.56, 7.249], [0.009, 3.549, 7.254], [-3.098, 5.312, 7.806], [4.608, 2.662, 7.856], [0.002, 5.328, 7.862], [1.555, 2.658, 7.88], [-1.528, 2.674, 7.884], [-3.141, 5.289, 9.668], [-1.574, 7.935, 9.756], [-0.045, 5.346, 9.772], [1.586, 2.647, 9.801], [-1.49, 2.711, 9.808], [-1.632, 6.163, 10.329], [0.084, 3.571, 10.418], [-4.633, 6.17, 10.416], [-3.082, 3.558, 10.434], [3.102, 3.608, 10.455], [1.317, 4.592, 12.191], [-2.628, 5.43, 12.3], [0.103, 1.101, 12.308], [-0.262, 6.727, 13.042], [-1.116, 3.347, 13.061], [2.428, 2.367, 13.127], [-3.008, 3.673, 14.536], [0.599, 2.808, 14.602], [-1.953, 7.25, 14.634], [-0.691, 5.02, 15.34], [-1.722, 1.477, 15.343], [-4.266, 5.907, 15.343], [2.392, 2.362, 17.429], [-4.787, 4.134, 17.428], [-1.197, 3.251, 17.43], [-2.483, 5.471, 17.432], [1.109, 4.582, 17.434], [0.085, 1.031, 17.427], [-1.966, 7.244, 19.517], [-2.993, 3.69, 19.52], [0.597, 2.802, 19.518], [-4.273, 5.913, 20.261], [-0.686, 5.023, 20.261], [-1.71, 1.471, 20.261], [-2.478, 5.469, 21.803], [1.111, 4.578, 21.799], [0.088, 1.03, 21.801], [-4.785, 4.134, 22.529], [-1.197, 3.246, 22.535], [2.397, 2.362, 22.538], [-4.266, 5.911, 24.628], [-0.683, 5.023, 24.632], [-1.7, 1.477, 24.631], [-3.001, 3.686, 24.627], [0.602, 2.806, 24.627], [-1.956, 7.253, 24.627]]}, "structure_relaxed_in_r2scan": {"lattice_angstrom": [[4.615, 2.664, 0.0], [-6.153, 5.329, 0.0], [-0.687, 0.87, 42.439]], "species": ["Hf", "Hf", "Hf", "Si", "Si", "Si", "Si", "Si", "Hf", "Si", "Hf", "Hf", "Si", "Si", "Si", "Si", "Si", "C", "C", "C", "C", "C", "Si", "Si", "Si", "Si", "Si", "C", "C", "C", "C", "C", "Si", "Si", "Si", "Si", "Si", "C", "C", "C", "C", "C", "Si", "Si", "Si", "Si", "Si", "C", "C", "C", "C", "C", "Si", "Si", "Si", "Si", "Si", "C", "C", "C", "C", "C", "Si", "Si", "Si", "Si", "Si", "C", "C", "C", "C", "C", "Si", "Si", "Si", "Si", "Si", "C", "C", "C", "C", "C", "Si", "Si", "Si", "Si", "Si", "C", "C", "C", "C", "C", "Si", "Si", "Si", "Si", "Si", "C", "C", "C", "C", "C", "Hf", "Hf", "Hf", "Si", "Si", "Si", "Si", "Si", "Si", "Hf", "Hf", "Hf", "Si", "Si", "Si", "Si", "Si", "Si", "Hf", "Hf", "Hf", "Si", "Si", "Si", "Si", "Si", "Si", "Hf", "Hf", "Hf", "Si", "Si", "Si", "Si", "Si", "Si"], "cartesian_positions_angstrom": [[-1.841, 4.591, -15.612], [1.751, 3.712, -15.595], [-5.425, 5.496, -15.628], [-0.559, 2.374, -14.797], [-3.092, 6.839, -14.807], [0.43, 5.927, -14.838], [-2.416, 2.798, -13.284], [1.189, 1.864, -13.257], [-3.559, 5.065, -12.754], [-1.259, 6.436, -13.15], [-0.098, 4.07, -12.616], [3.43, 3.27, -12.601], [0.038, 1.779, -10.419], [1.559, 4.471, -10.419], [-1.653, 4.505, -10.403], [-3.08, 6.967, -10.412], [-4.616, 4.43, -10.389], [-0.026, 3.577, -9.87], [3.084, 3.515, -9.873], [-3.083, 3.522, -9.695], [1.509, 0.891, -9.699], [-1.531, 6.222, -9.691], [-0.004, 3.57, -7.91], [3.086, 3.54, -7.913], [-3.075, 3.54, -7.844], [1.529, 0.891, -7.846], [-1.54, 6.218, -7.841], [-1.518, 2.652, -7.271], [1.537, 2.684, -7.272], [-0.003, 5.321, -7.236], [-0.01, 0.003, -7.237], [-3.082, 5.324, -7.23], [-3.077, 5.33, -5.345], [-1.53, 2.658, -5.36], [0.0, 5.322, -5.347], [-0.007, 0.002, -5.348], [1.538, 2.674, -5.36], [1.535, 0.892, -4.725], [-3.073, 3.55, -4.725], [-1.535, 6.218, -4.717], [3.074, 3.553, -4.72], [-0.001, 3.55, -4.721], [1.538, 0.888, -2.831], [-3.077, 3.553, -2.831], [-1.538, 6.217, -2.831], [3.077, 3.553, -2.831], [0.0, 3.553, -2.831], [0.0, 1.776, -2.204], [-4.615, 4.441, -2.204], [-3.077, 7.105, -2.204], [1.538, 4.441, -2.204], [-1.538, 4.441, -2.204], [0.0, 1.776, -0.317], [-4.615, 4.441, -0.317], [-3.077, 7.105, -0.317], [1.538, 4.441, -0.317], [-1.538, 4.441, -0.317], [-3.077, 5.329, 0.307], [-1.538, 2.664, 0.307], [0.0, 5.329, 0.307], [0.0, 0.0, 0.307], [1.538, 2.664, 0.307], [-3.077, 5.329, 2.2], [-1.538, 2.664, 2.2], [0.0, 5.329, 2.2], [0.0, 0.0, 2.2], [1.538, 2.664, 2.2], [0.0, 1.776, 2.831], [-4.615, 4.441, 2.831], [-3.077, 7.105, 2.831], [1.538, 4.441, 2.831], [-1.538, 4.441, 2.831], [0.002, 1.78, 4.722], [-4.613, 4.438, 4.721], [-3.077, 7.11, 4.723], [1.537, 4.436, 4.721], [-1.538, 4.439, 4.723], [1.538, 0.888, 5.338], [-3.074, 3.545, 5.343], [-1.538, 6.216, 5.345], [3.079, 3.56, 5.347], [-0.0, 3.553, 5.354], [-3.074, 3.535, 7.231], [1.532, 0.897, 7.225], [-1.546, 6.214, 7.234], [3.078, 3.562, 7.245], [0.012, 3.55, 7.256], [-3.099, 5.31, 7.814], [4.613, 2.667, 7.844], [-0.002, 5.331, 7.858], [1.559, 2.662, 7.877], [-1.528, 2.677, 7.878], [-3.139, 5.294, 9.681], [-1.561, 7.943, 9.736], [-0.04, 5.351, 9.766], [1.58, 2.654, 9.8], [-1.501, 2.701, 9.802], [-1.623, 6.176, 10.322], [0.067, 3.568, 10.411], [-4.634, 6.179, 10.412], [-3.079, 3.558, 10.442], [3.11, 3.6, 10.433], [1.214, 4.586, 12.216], [-2.601, 5.453, 12.305], [0.068, 1.094, 12.278], [-0.256, 6.763, 13.09], [-1.183, 3.317, 13.118], [2.383, 2.376, 13.146], [-3.049, 3.684, 14.589], [0.549, 2.809, 14.624], [-1.996, 7.253, 14.64], [-0.739, 5.028, 15.417], [-1.764, 1.479, 15.409], [-4.318, 5.916, 15.402], [2.343, 2.362, 17.502], [-4.835, 4.132, 17.5], [-1.253, 3.248, 17.501], [-2.523, 5.47, 17.494], [1.06, 4.578, 17.494], [0.039, 1.028, 17.491], [-2.017, 7.248, 19.589], [-3.042, 3.694, 19.592], [0.547, 2.804, 19.592], [-4.325, 5.915, 20.362], [-0.736, 5.026, 20.358], [-1.758, 1.472, 20.361], [-2.528, 5.469, 21.892], [1.062, 4.583, 21.888], [0.038, 1.03, 21.898], [-4.838, 4.134, 22.643], [-1.243, 3.251, 22.642], [2.348, 2.366, 22.64], [-4.318, 5.915, 24.75], [-0.736, 5.023, 24.754], [-1.752, 1.472, 24.752], [-3.041, 3.689, 24.742], [0.561, 2.813, 24.744], [-2.015, 7.252, 24.739]]}}], "notes_on_the_results": {"notes": ["the search could add or remove atoms at the chemical potentials given, as if from a reservoir, and the interface energy includes what that gained; had the two crystals been their only source, with pure elements left over, the same cells would give 2.11 J/m², or less if those elements reacted in turn"]}, "run_times": ["structure search with the learned potential PET-MAD (138 atoms): 776 s on 16 vCPUs (AMD EPYC).", "r²SCAN relaxation in our DFT code (138 atoms): 493 s on 16 vCPUs (Intel Xeon).", "r²SCAN single point in our DFT code (138 atoms): 579 s on 16 vCPUs (Intel Xeon)."]}